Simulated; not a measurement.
{"formula": "Tl2ZnBr3Cl", "space_group": "P2_1/m", "property": "band gap", "method": {"name": "HSE06, without phonons or spin–orbit coupling, but for the values that name the coupling", "program": "dft", "known_error": "In our tests on ten halides of Tl or Pb, HSE06 without spin–orbit coupling missed the measured gap by 0.3 eV on average, either way."}, "notes": ["HSE06's band edges were sought on its k-mesh, at points where the ground state's bands lie at or near their edges, and where its own levels pointed to a narrower gap. So a place that symmetry doesn't fix is usually taken from those bands, and is only rough.", "The change that spin–orbit coupling makes to the gap is from HSE06 made self-consistent with it.", "In our tests on five halides of Tl or Pb, HSE06's gap with the coupling was 0.4 to 1.0 eV narrower than the measured one.", "Coordinates of k are in the reciprocal axes of the conventional cell."], "structure": {"cell": {"a": 6.816, "b": 7.292, "c": 9.29, "beta": 110.4}, "sites": [["Tl", "2e", 0.1965, 0.25, 0.034], ["Tl", "2e", 0.3024, 0.25, 0.5951], ["Zn", "2e", 0.7997, 0.25, 0.2126], ["Br", "2e", 0.5742, 0.25, 0.3595], ["Br", "4f", -0.0337, 0.4924, 0.7151], ["Cl", "2e", 0.6251, 0.25, 0.9559]], "relaxed_in": "r²SCAN+rVV10", "starting_structure": "a calculated one, made by putting other elements into a structure from the Materials Project or the Crystallography Open Database and relaxing it with the learned potential PET-OMat"}, "values": {"band_gap_eV": 4.16, "gap_type": "indirect", "valence_top_at": "near k = (0.38, 0, 0.18)", "conduction_bottom_at": "near k = (0.49, 0.33, 0)", "least_direct_gap_eV": 4.28, "least_direct_gap_at": "near k = (0.44, 0, 0.15)", "band_gap_with_spin_orbit_eV": 3.82, "least_direct_gap_with_spin_orbit_eV": 3.88}, "ground_state": {"method": "r²SCAN+rVV10", "program": "dft", "energy_above_hull_meV_per_atom": 9, "band_gap_eV": 3.63, "band_gap_with_spin_orbit_eV": 3.27, "magnetic_order": "none"}, "run_times": {"this_property": ["HSE06 single point with band energies, 2 runs (14 atoms): 27 s (12 k-points, bands at 5 k-points) and 32 s (18 k-points, bands at 11 k-points) on 16 vCPUs (Intel Xeon).", "HSE06+SOC single point with band energies (14 atoms, 12 k-points, bands at 5 k-points): 1.8 min on 32 vCPUs (Intel Xeon).", "Together these used 72 vCPU-minutes."]}}